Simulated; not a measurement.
{"formula": "Mg2RhH5", "space_group": "P4/nmm", "property": "lattice thermal conductivity", "of": {"temperature_K": 300}, "method": {"name": "the phonons' Boltzmann equation by relaxation times, with three-phonon and isotope scattering, and wave-like tunnelling between branches, on forces from r²SCAN", "program": "The DFT code and phono3py 4.13, with our own scripts for the force constants", "known_error": "In our tests near 300 K, some in PBEsol, crystals that were too anharmonic for this method or had imaginary modes came out at 0.3 to 4 times the measured value."}, "notes": ["The crystal is taken as perfectly ordered, and any mixing of its elements on one kind of site, as in a solid solution, would usually lower the conductivity, and greatly if their masses differ widely.", "Hydrogen's zero-point motion is large, and its effect on the force constants is left out. An element's sites are numbered in the order in which the structure lists them."], "caution": "Some of these results are doubtful; see the notes after them.", "structure": {"origin_choice": 2, "cell": {"a": 4.571, "c": 6.825}, "sites": [["Mg", "2a", 0.75, 0.25, 0], ["Mg", "2b", 0.75, 0.25, 0.5], ["Rh", "2c", 0.25, 0.25, 0.2447], ["H", "2c", 0.25, 0.25, 0.9973], ["H", "8j", 0.0019, 0.0019, 0.7284]], "relaxed_in": "r²SCAN", "starting_structure": "a guess, made by putting other elements into another crystal's structure, and relaxing or resizing it with learned potentials"}, "values": {"conductivity_W_per_m_K": null}, "ground_state": {"method": "r²SCAN", "program": "dft", "energy_above_hull_meV_per_atom": 0, "magnetic_order": "none"}, "notes_on_the_results": {"notes": ["The conductivity isn't settled, since the fitted force constants give imaginary phonons, among them one of 28i cm⁻¹ at Γ, with 48% of its kinetic energy on Rh, 41% on H (30% on H2 and 11% on H1) and 12% on Mg (12% on Mg2), so the crystal may be unstable at 0 K in this method, though the error from the fit or the k-points can be as large in a soft mode.", "With the imaginary modes simply left out, phono3py gives 2.3 W/(m K) at 300 K, as a mean over directions, with principal values from 1.9 to 2.6. That is by relaxation times and tunnelling, and without four-phonon scattering. It may be far off, and counts as no value. In our test in DFT, five real crystals with modes of up to 110i cm⁻¹ came out at 0.3 to 1.9 times their measured conductivities.", "Its harmonic spectrum, by frozen waves, leaves it unsettled whether any mode is imaginary. The lowest came out at 19i cm⁻¹ at Γ.", "The remaining notes are on the crystal's structure and ground state.", "Learned potentials relaxed some other structures of this formula and put them higher, and DFT didn't calculate them, so one may still be lower.", "At its size, the gap in r²SCAN is typically 20 to 40% too narrow, by our tests, and can be under half the real one."]}, "run_times": {"this_property": ["Drawing of randomly displaced supercells: 2 s on 4 vCPUs (AMD EPYC).", "r²SCAN single point, 66 runs: from 6 s (48 atoms, 16 k-points) to 28 s (80 atoms, 3×3×3 k-mesh) on 16 vCPUs (Intel Xeon), summing to 14 min.", "r²SCAN single point, 6 runs (48 atoms, 12 k-points): 13 to 17 s each on 4 vCPUs (Intel Xeon), summing to 95 s.", "r²SCAN DFPT permittivity and Born charges with their ground state (16 atoms, 100 k-points, further k-points of its own for the field's response): 13 s on 16 vCPUs (Intel Xeon).", "phono3py, harmonic phonons, after a fit of force constants to given forces (16 atoms, 405 q-points): 25 s on 16 vCPUs (AMD EPYC).", "phono3py, phonon Boltzmann transport by relaxation times with three-phonon scattering, after a fit of force constants to given forces (16 atoms, 405 q-points): 55 s on 16 vCPUs (AMD EPYC).", "Together these used 4.3 vCPU-hours."]}}